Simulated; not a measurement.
{"property": "adsorption energy", "adsorbate": "ZnEt2", "adsorbate_name": "diethylzinc", "adsorbate_formula": "C4H10Zn", "surface": "bare NiSi(010), in the setting Pnma, whose b is the shortest axis", "series": ["Adsorption of ZnEt2 on bare silicides and aluminides, changing the compound"], "definition": "The energy of the slab with one adsorbate, less those of the relaxed clean slab and the free adsorbate, so that a negative one means binding. It has no zero-point, thermal or spin–orbit term.", "method": "Plane-wave PAW DFT, with a dipole correction and Gaussian smearing of 0.2 eV, extrapolated to none. r²SCAN+rVV10 relaxed the slabs at a cutoff of 570 eV with a shifted 2×2 mesh. rev-vdW-DF2 and vdW-DF2 each relaxed the lowest structure and its references again, with no search of its own (so a looser form may be lower in it) and with the slab scaled to its own lattice, at 510 eV (570 for vdW-DF2). The free adsorbate is in a box, at Γ with 0.01 eV of smearing, relaxed from a conformer that the learned potential OrbMol chose. The DFT code's cutoffs are the middle of a smooth edge, and its single points have its search for lower electronic states. The slab's runs have no spin.", "slab": "The slab was cut from the bulk crystal, with 5 atomic layers. The lowest 2 are held at the bulk's places. Its pattern was then repeated in a wider cell. Its cell has 80 Ni and 80 Si, and one adsorbate on one side, which is 0.44 per nm².", "search": "The learned potential PET-MAD with D3 and another learned potential proposed poses from 240 starts and 48 further moves. DFT took a few steps in 21 trials, and went on to relax 8. The search was for the whole molecule, and didn't look for its reactions, whose products may lie much lower. Starts were put in contact, so a barrier may lie between the gas and a structure here.", "known_errors": "This sort of face wasn't checked against measurements. On others r²SCAN+rVV10 mostly bound small adsorbates too strongly, with mean errors of 23% for atoms, radicals and CO on bare metals, 31% for other molecules there and 41% on bare conducting compounds. Against the RPA on its own structures, on Cu, Ru, Mo and TiN, r²SCAN+rVV10 bound molecules more strongly by 0.42 eV on average (44%, in 38 cases), and atoms and radicals by 0.45 eV (12%, in 17). rev-vdW-DF2 did so by 21% and 13%. In 70 random cases, two searches that were at least as thorough as this one differed by over 0.05 eV in five (by up to 1.2 eV, or about 50%), and in a sixth only one of them found a minimum with the molecule whole. So a lower structure is missed in a few per cent or more. In 25 cases, 1.3 to 2 times the area moved the energy by 0.02 eV on average (1%), and 0.19 at most. On ten metallic faces two more held layers moved CO's and O's energies by 0.06 eV on average (2%), and by 0.13 at most.", "notes": ["This five-layer slab takes a (1×2) distortion of up to 0.5 Å, which is calculated and not a measured one, and an adsorbate can change it.", "The energies here count from a higher, metastable form."], "adsorption_energy_eV": {"r²SCAN+rVV10": -1.47, "rev-vdW-DF2": -1.13, "vdW-DF2": null}, "why_null": {"vdW-DF2": "It didn't keep this form in that functional. It is split into C2H5Zn (bonded to the surface's Ni and Si) and C2H5 (bonded to the surface's Ni). Within the adsorbate 1 Zn–C bond opened."}, "agreement": "The 2 functionals agree on the sign. They span 0.34 eV, or 23% of r²SCAN+rVV10's value.", "lower_product_from_another_start": {"about": "So in r²SCAN+rVV10 the whole adsorbate is at best metastable. The barrier to this wasn't calculated and may be high, and other products may lie lower.", "binding": "It is split into C2H5Zn (bonded to the surface's Ni and Si) and C2H5 (bonded to the surface's Si). Within the adsorbate 1 Zn–C bond opened.", "energy_from_the_same_zero_eV": {"r²SCAN+rVV10": -2.96, "rev-vdW-DF2": -2.46, "vdW-DF2": -1.85}}, "log10_of_the_desorption_rate_per_s": {"about": "Only an estimate, which takes the binding energy for the barrier. Its prefactor of 1e16 per second is assumed, and could be off by two or three powers of ten. Each 0.1 eV of error in the energy is about another, and r²SCAN+rVV10 mostly binds too strongly, so the true rate is probably higher, and may lie outside the range. A reaction may come first.", "150 °C": {"r²SCAN+rVV10": -2, "range_over_the_functionals": [-2, 3]}, "300 °C": {"r²SCAN+rVV10": 3, "range_over_the_functionals": [3, 6]}}, "in_r²SCAN+rVV10": {"geometry": {"about": "A bond here is a distance within 0.4 Å of the sum of two covalent radii, or 0.3 Å with H.", "binding": "Its Zn is bonded to 2 Ni and 1 Si of the surface; 1 of its C is bonded to 1 Ni of the surface.", "bonds_to_the_surface": {"adsorbate Zn (which had bonds to 2 C) to surface Ni": {"ang": [2.4, 2.65], "bond_index_ICOBI": [0.12, 0.09]}, "adsorbate C (which had bonds to 1 C, 2 H and 1 Zn) to surface Ni": {"ang": [2.17], "bond_index_ICOBI": [0.29]}, "adsorbate Zn (which had bonds to 2 C) to surface Si": {"ang": [2.51], "bond_index_ICOBI": [0.2]}}, "height_of_its_lowest_Zn_over_the_outermost_Ni_and_Si_ang": 1.65, "its_most_changed_bonds_free_and_adsorbed_ang": {"Zn–C": [[1.93, 2.125], [1.93, 2.0]], "C–C": [[1.534, 1.516], [1.534, 1.525]]}, "angles_free_and_adsorbed_deg": {"at its bonded Zn": [[179.8], [109.8]]}, "largest_move_in_the_slab_but_for_H_ang": {"Ni": 0.4}, "shortest_distance_to_its_periodic_images_ang": 8.73}, "parts_of_the_energy_eV": {"straining_the_slab": 0.27, "straining_the_adsorbate": 1.34, "joining_the_two_in_those_shapes": -3.08}, "rVV10's_term_within_the_whole_eV": -0.53, "bader_charges_e": {"net_on_the_adsorbate's_atoms": 0.0, "at_its_closest_bonds_before_and_after": {"adsorbate C (which had bonds to 1 C, 2 H and 1 Zn)": [-0.31, -0.35], "surface Si": [0.27, 0.31], "adsorbate Zn (which had bonds to 2 C)": [0.78, 0.65], "surface Ni": [-0.53, -0.28]}}, "dipole_of_the_free_adsorbate_debye": 0.04, "work_function_clean_and_covered_eV": [4.8, 4.54], "d_band_centre_of_the_clean_site_from_the_fermi_level_eV": {"Ni": -1.97}, "structure": {"about": "In Å, from the slab's nearest atom, with z along the outward normal.", "cell_ang": [[15.057, 0.0, 0.0], [-1.294, 15.001, 0.0], [0.0, 0.0, 31.0]], "adsorbate": ["Zn 2.00 0.33 1.29", "C 4.90 0.32 2.42", "C 3.47 -0.16 2.56", "H 5.51 0.01 3.27", "H 5.38 -0.10 1.53", "H 4.97 1.41 2.34", "H 3.02 0.23 3.49", "H 3.43 -1.25 2.61", "C 0.21 -1.42 2.94", "C 0.12 -0.11 2.16", "H 1.24 -1.70 3.17", "H -0.33 -1.35 3.89", "H -0.23 -2.24 2.37", "H -0.93 0.08 1.87", "H 0.35 0.75 2.81"], "nearest_atoms_of_the_slab": ["Ni 0.00 0.00 0.00", "Si 3.48 1.42 -0.43", "Ni 1.29 2.20 -0.45", "Ni 6.03 -2.05 -0.33", "Si 0.05 -2.22 -0.48", "Si 1.65 0.30 -1.72", "Si -1.06 2.07 -0.42", "Si 7.27 1.42 -0.37", "Ni -2.16 -1.52 -0.49", "Si 3.83 -2.35 -0.34", "Si 6.35 -0.37 -1.78", "Si -3.49 0.73 -0.39", "Ni 4.05 -0.43 -1.73", "Ni 8.27 -0.69 -0.46", "Ni 3.61 3.63 -0.36", "Ni 5.37 1.84 -1.70", "Ni 1.98 -1.96 -1.73", "Si -1.17 -0.13 -1.97"]}}, "as_the_other_functionals_relaxed_it": {"rev-vdW-DF2": {"lattice_longer_by_percent": 0.9, "bond_from_its_Zn_to_Ni_ang": 2.42}}, "orbital_levels_from_the_vacuum_eV": {"about": "An empty level within 1.2 eV of the vacuum is left out.", "r²SCAN+rVV10": {"free_adsorbate": {"highest_filled": -5.64}}}, "runs_below": "They are those on the slab with its adsorbate, and any that ran out of memory. The references' had like inputs, and are left out with their warnings. The first steps were stopped after six on purpose, which the DFT code can call a failure.", "run_times": ["run in the DFT code that needed more memory: 34 s on 8 vCPUs (AMD EPYC).", "relaxations with a learned potential, and not DFT (175 atoms): 54 s on one shared H100.", "search for poses with the learned potential PET-MAD-S 1.6.0 and D3 (175 atoms): 1,270 s on 16 vCPUs (Intel Xeon).", "r²SCAN+rVV10 first steps from several poses in the DFT code, 6 runs (175 atoms): 751 to 4,009 s each on 16 vCPUs (AMD EPYC, Intel Xeon).", "r²SCAN+rVV10 relaxation, 8 runs (175 atoms): 169 to 3,399 s each on 16 vCPUs (AMD EPYC, Intel Xeon).", "r²SCAN+rVV10 single point, 2 runs (175 atoms): 399 to 786 s each on 16 vCPUs (AMD EPYC).", "rev-vdW-DF2 relaxation, 2 runs (175 atoms): 750 to 928 s each on 16 vCPUs (AMD EPYC).", "rev-vdW-DF2 single point, 2 runs (175 atoms): 91 to 145 s each on 16 vCPUs (AMD EPYC, Intel Xeon).", "vdW-DF2 relaxation, 2 runs (175 atoms): 1,690 to 1,798 s each on 16 vCPUs (AMD EPYC).", "vdW-DF2 single point, 2 runs (175 atoms): 149 to 155 s each on 16 vCPUs (AMD EPYC)."]}